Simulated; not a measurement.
{"property": "XPS core-level shifts at a defect", "host": "monoclinic HfO₂", "formula": "HfO2", "space_group": "P2_1/c", "defect": "an interstitial N next to an interstitial N", "symbol": "N_i–N_i(0)", "charge": 0, "series": ["Core-level shifts of N in monoclinic HfO₂", "Core-level shifts of the host's atoms around an interstitial guest next to an interstitial N in monoclinic HfO₂"], "method": "Every value is calculated by DFT, and not measured, in the plane-wave PAW program VASP 6.6.1. The cell has 144 sites, on a lattice from r²SCAN in our DFT code, with one mean-value k-point, a cutoff of 410 eV and the PAW files Hf_sv_GW, N and O. The start is the lowest state of this charge in an earlier search of many sites, shapes and spins, in r²SCAN and HSE06. Its relaxation is in the meta-GGA r²SCAN, as a closed shell. That state's bonds, charges and core levels are used to choose at most three atoms, within 5.5 Å of the defect. On that structure, r²SCAN, the screened hybrid HSE06 and the GGA PBEsol give each one's binding energy as the difference of two total energies (ΔSCF), without and with a whole core hole. Its electron leaves the cell, the valence electrons relax, and the atoms and the other core electrons are held. The hole has no spin, and there is no spin–orbit coupling. Such an energy holds a constant of the PAW file, so only its shift is given, from a reference in the same supercell. Our own code aligns each cell with the perfect one by its far atoms' core levels, and takes out the potential of a charged defect's images, as Kumagai and Oba's point charges (Phys. Rev. B 89, 195205) in the crystal's calculated static permittivity. Bader charges are from critic2, with the smooth valence density summed in the whole density's basins, so they can differ from all-electron ones. The warm-ups start from neutral atoms' density, which in a charged cell draws a harmless warning from VASP's mixer (BRMIX).", "definitions": "A positive shift is to a higher binding energy. It's that between two peaks of one sample, with one Fermi level, in the limit of few defects. A defect that moves the Fermi level also moves all the peaks together, which isn't counted. A charged defect's own potential is counted, with no screening by free carriers or by a nearby defect of the other sign. The initial-state part is from the Kohn–Sham core level in the ground state, and the screening part is the rest, which is negative where the electrons screen the hole better than at the reference. The final state is the one that an SCF with a closed shell reached, and there are no satellites, widths or intensities. Few atoms lie beside a dilute defect, so a shift doesn't show that its peak could be seen. A small v is a vacancy.", "lab_check": "This method missed its lab check, whose mark was a mean miss of 25%. On 36 shifts of a host's atom with one or two known bonds changed, r²SCAN's mean miss was 0.63 eV, or 56% of the measured shifts' mean size (59% in HSE06 and 52% in PBEsol). Of the 34 that were measured at 0.3 eV or more, it gave 33 the right sign and 1 almost no shift, but it gave the smaller shift of Si–H in silicon the wrong sign. All are lines of O, C, Si, Ge or As, so no metal's line was checked, and none was measured at a lone defect in a bulk crystal. They are of the same bond at a surface, at an interface or in a film, where its strain, screening and charge differ. Our shift was too large in 13 of the 14 where our defect was charged (mostly O–H), and too small in 15 of the 22 where it was neutral. On 6 shifts between two forms of a guest, mostly in heavily doped or implanted samples, r²SCAN's mean miss was 2.55 eV (89%), with every sign right. Most of that miss is from two shifts in SiO₂ between forms of opposite charge, which it made about 2.5 times too large.", "known_error": "In our tests in r²SCAN, a cell about twice as large moved 35 shifts at 16 charged defects by a mean 0.02 eV (1.5% of their mean size) and at most 0.08, and 12 shifts at 6 neutral ones by a mean 0.04 eV (6%) and at most 0.15, at a deep defect in silicon. A cutoff of 600 eV with harder PAW files for the light elements moved 20 shifts by a mean 0.01 eV (0.7%). Like atoms' core levels in the perfect cells differ by up to 0.04 eV, and mostly by under 0.01, so a shift of under 0.1 eV means little. Searching 61 defects again, with three times the random moves, found a lower state at 7 of their 183 stable charges (4%).", "notes": ["In our tests on a few gas molecules, this PAW file for Hf, with its frozen core, made Hf 4f shifts from the HfO₂ molecule's line about 0.3 eV (19%) larger than all-electron ΔSCF's in PySCF."], "lines": [{"line": "N 1s", "atom": "N1", "which": "the defect's own N", "neighbours_in_r²SCAN": "1 N at 1.14 Å and 3 Hf at 2.26 to 2.88 Å", "Bader_charge_in_r²SCAN_e": -0.18, "against": "the line of N_O(-1) in the same crystal", "shift_eV": {"r²SCAN": 5.47, "HSE06": 5.94, "PBEsol": 5.01}, "agreement_between_methods": "The three methods agree on the sign. They span 0.93 eV, or 17% of their mean size.", "parts_in_r²SCAN_eV": {"initial_state": 5.11, "screening": 0.36}, "alignment_and_images_included_in_r²SCAN_eV": 0.29, "reference_sites_in_r²SCAN": [{"neighbours": "4 Hf at 2.10 to 2.17 Å and 4 O at 2.57 to 2.70 Å", "Bader_charge_e": -1.7}]}, {"line": "N 1s", "atom": "N2", "which": "the defect's own N", "neighbours_in_r²SCAN": "1 N at 1.14 Å and 5 Hf at 2.33 to 2.91 Å", "Bader_charge_in_r²SCAN_e": -0.23, "against": "the line of N_O(-1) in the same crystal", "shift_eV": {"r²SCAN": 5.55, "HSE06": 6.05, "PBEsol": 5.1}, "agreement_between_methods": "The three methods agree on the sign. They span 0.95 eV, or 17% of their mean size.", "parts_in_r²SCAN_eV": {"initial_state": 5.26, "screening": 0.29}, "alignment_and_images_included_in_r²SCAN_eV": 0.29, "reference_sites_in_r²SCAN": [{"neighbours": "4 Hf at 2.10 to 2.17 Å and 4 O at 2.57 to 2.70 Å", "Bader_charge_e": -1.7}]}, {"line": "Hf 4f", "atom": "Hf5", "which": "the Hf whose bonds the defect changes most, or one of several such, which is on or near a site of its own, 2.3 Å from the nearest part of the defect", "neighbours_in_r²SCAN": "7 O at 2.09 to 2.26 Å and 2 N at 2.26 to 2.72 Å", "Bader_charge_in_r²SCAN_e": 2.64, "against": "the line of Hf in the perfect crystal", "shift_eV": {"r²SCAN": 0.32, "HSE06": 0.34, "PBEsol": 0.28}, "agreement_between_methods": "The three methods agree on the sign. They span 0.06 eV, or 19% of their mean size.", "parts_in_r²SCAN_eV": {"initial_state": 0.4, "screening": -0.08}, "alignment_and_images_included_in_r²SCAN_eV": 0.12, "reference_sites_in_r²SCAN": [{"neighbours": "7 O at 2.04 to 2.25 Å", "Bader_charge_e": 2.65}]}], "structure_in_r²SCAN": {"shape": "One N lies between the sites, with 1 N at 1.14 Å, 6 O at 2.12 to 2.70 Å and 3 Hf at 2.26 to 2.88 Å. One N lies between the sites, with 1 N at 1.14 Å, 6 O at 2.03 to 2.60 Å and 4 Hf at 2.33 to 2.72 Å. Those two atoms are 1.14 Å apart.", "largest_force_eV_per_Å": 0.03, "triplet_above_the_closed_shell_at_this_structure_and_k_point_eV": 2.98, "nearest_and_most_shifted_atoms": {"columns": "atom, x, y and z (Å from the defect's middle), Bader charge (e), and initial-state shift (eV; Hf 4f, N 1s and O 1s) from its own site in the perfect crystal, or for one of the defect's own atoms from its reference", "rows": ["N1 -0.431 0.136 -0.349 -0.18 +5.11", "N2 0.431 -0.136 0.350 -0.23 +5.26", "O3 -0.599 -1.288 1.667 -1.20 +0.00", "O4 -1.058 1.999 0.447 -1.23 +0.01", "Hf5 -2.164 0.201 1.105 +2.64 +0.40", "O6 -0.364 1.055 -2.469 -1.26 +0.00", "Hf7 0.836 -2.422 0.569 +2.65 +0.30", "O8 1.961 1.318 -0.671 -1.34 -0.08", "O9 0.177 -1.868 -1.487 -1.29 -0.11", "O10 2.467 -1.277 -0.441 -1.34 -0.13", "O11 1.452 1.384 2.002 -1.34 +0.00", "Hf12 1.286 -0.195 -2.121 +2.64 +0.29", "O13 1.940 -1.310 2.213 -1.35 +0.07", "Hf14 3.024 0.232 0.994 +2.66 +0.10", "O15 -2.732 -1.280 -0.363 -1.35 -0.02", "Hf16 -1.641 2.433 -1.587 +2.65 +0.14", "O17 1.484 -3.834 1.982 -1.35 +0.14", "O18 -3.666 1.344 2.010 -1.34 +0.18"]}, "references": {"N_O(-1)": "One N lies on a 4-fold site of O, with 4 Hf at 2.10 to 2.17 Å and 4 O at 2.57 to 2.70 Å. The site of O that holds N is of kind 1 of 2, which has 4 Hf at 2.14 to 2.25 Å in the perfect crystal."}, "primitive_cell_Å": ["5.1136 0.0000 -0.0068", "0.0000 5.1816 0.0000", "-0.8647 0.0000 5.2237"], "supercell_matrix": [[-1, 2, -1], [1, 2, 1], [2, -1, -1]], "nearest_image_Å": 12.4}, "run_times": ["r²SCAN relaxation in VASP, with core levels and a triplet's single point, 2 runs (144 to 146 atoms): 472 to 2,750 s each on 16 vCPUs (AMD EPYC).", "r²SCAN relaxation of the perfect cell in VASP, with core levels and Bader charges (144 atoms): 341 s on 16 vCPUs (AMD EPYC).", "r²SCAN single point in VASP, and its Bader charges in critic2, 3 runs (144 to 146 atoms): 270 to 340 s each on 16 vCPUs (AMD EPYC, Intel Xeon).", "r²SCAN single points without a core hole and with each, in VASP, from a semilocal warm-up, 4 runs (144 to 146 atoms): 404 to 891 s each on 16 vCPUs (AMD EPYC).", "HSE06 single point without a core hole, in VASP, from a semilocal warm-up, 3 runs (144 to 146 atoms): 1,096 to 1,795 s each on 16 vCPUs (AMD EPYC, Intel Xeon).", "HSE06 single point with a core hole, in VASP, from a semilocal warm-up, 7 runs (144 to 146 atoms): 1,143 to 2,022 s each on 16 vCPUs (AMD EPYC, Intel Xeon).", "PBEsol single points without a core hole and with each, in VASP, from a semilocal warm-up, 4 runs (144 to 146 atoms): 370 to 726 s each on 16 vCPUs (AMD EPYC).", "PBEsol single point without a core hole, in VASP, from a semilocal warm-up (144 atoms): 222 s on 16 vCPUs (AMD EPYC)."]}